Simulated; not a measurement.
{"property": "XPS core-level shifts at a defect", "host": "germanium", "formula": "Ge", "space_group": "Fd-3m", "defect": "Al on a site of Ge", "symbol": "Al_Ge(-1)", "charge": -1, "series": ["Core-level shifts of the host's atoms around a guest on a site of Ge in germanium"], "method": "Every value is calculated by DFT, and not measured, in the plane-wave PAW program VASP 6.6.1. The cell has 216 sites, on the measured lattice (at 298 K, doi:10.1107/S0021889875010965), with one mean-value k-point, a cutoff of 410 eV, a finer grid for the density than usual and the PAW files Al_GW and Ge_GW. The Ge that gets a hole has Ge_d_GW instead, whose d shell is in the valence, both with the hole and without, but not in the relaxation or the table of atoms. The start is the lowest state of this charge in an earlier search of many sites, shapes and spins, in r²SCAN and HSE06. Its relaxation is in the meta-GGA r²SCAN, as a closed shell. That state's bonds, charges and core levels are used to choose at most three atoms, within 5.5 Å of the defect. On that structure, r²SCAN, the screened hybrid HSE06 and the GGA PBEsol give each one's binding energy as the difference of two total energies (ΔSCF), without and with a whole core hole. Its electron leaves the cell, the valence electrons relax, and the atoms and the other core electrons are held. The hole has no spin, and there is no spin–orbit coupling. Such an energy holds a constant of the PAW file, so only its shift is given, from a reference in the same supercell. Our own code aligns each cell with the perfect one by its far atoms' core levels, and takes out the potential of a charged defect's images, as Kumagai and Oba's point charges (Phys. Rev. B 89, 195205) in the crystal's calculated static permittivity. Bader charges are from critic2, with the smooth valence density summed in the whole density's basins, so they can differ from all-electron ones. The warm-ups start from neutral atoms' density, which in a charged cell draws a harmless warning from VASP's mixer (BRMIX).", "definitions": "A positive shift is to a higher binding energy. It's that between two peaks of one sample, with one Fermi level, in the limit of few defects. A defect that moves the Fermi level also moves all the peaks together, which isn't counted. A charged defect's own potential is counted, with no screening by free carriers or by a nearby defect of the other sign. The initial-state part is from the Kohn–Sham core level in the ground state, and the screening part is the rest, which is negative where the electrons screen the hole better than at the reference. The final state is the one that an SCF with a closed shell reached, and there are no satellites, widths or intensities. Few atoms lie beside a dilute defect, so a shift doesn't show that its peak could be seen. A small v is a vacancy.", "lab_check": "This method missed its lab check, whose mark was a mean miss of 25%. On 36 shifts of a host's atom with one or two known bonds changed, r²SCAN's mean miss was 0.63 eV, or 56% of the measured shifts' mean size (59% in HSE06 and 52% in PBEsol). Of the 34 that were measured at 0.3 eV or more, it gave 33 the right sign and 1 almost no shift, but it gave the smaller shift of Si–H in silicon the wrong sign. All are lines of O, C, Si, Ge or As, so no metal's line was checked, and none was measured at a lone defect in a bulk crystal. They are of the same bond at a surface, at an interface or in a film, where its strain, screening and charge differ. Our shift was too large in 13 of the 14 where our defect was charged (mostly O–H), and too small in 15 of the 22 where it was neutral. On 6 shifts between two forms of a guest, mostly in heavily doped or implanted samples, r²SCAN's mean miss was 2.55 eV (89%), with every sign right. Most of that miss is from two shifts in SiO₂ between forms of opposite charge, which it made about 2.5 times too large.", "known_error": "In our tests in r²SCAN, a cell about twice as large moved 35 shifts at 16 charged defects by a mean 0.02 eV (1.5% of their mean size) and at most 0.08, and 12 shifts at 6 neutral ones by a mean 0.04 eV (6%) and at most 0.15, at a deep defect in silicon. A cutoff of 600 eV with harder PAW files for the light elements moved 20 shifts by a mean 0.01 eV (0.7%). Like atoms' core levels in the perfect cells differ by up to 0.04 eV, and mostly by under 0.01, so a shift of under 0.1 eV means little. Searching 61 defects again, with three times the random moves, found a lower state at 7 of their 183 stable charges (4%).", "notes": ["Al's own line isn't given, as this defect is the reference for Al's other forms in this crystal.", "With one k-point, atoms that should be alike beside a deep defect in silicon can differ in their places and shifts, and the most shifted of them is the one given. This host's narrow gap probably gives it the same error."], "lines": [{"line": "Ge 2p", "atom": "Ge2", "which": "the Ge whose bonds the defect changes most, or one of several such, which is on or near a site of its own, 2.4 Å from the nearest part of the defect", "neighbours_in_r²SCAN": "1 Al at 2.44 Å and 3 Ge at 2.44 Å", "Bader_charge_in_r²SCAN_e": -0.47, "against": "the line of Ge in the perfect crystal", "shift_eV": {"r²SCAN": -0.6, "HSE06": -0.61, "PBEsol": -0.54}, "agreement_between_methods": "The three methods agree on the sign. They span 0.07 eV, or 12% of their mean size.", "parts_in_r²SCAN_eV": {"initial_state": -0.59, "screening": -0.01}, "alignment_and_images_included_in_r²SCAN_eV": -0.14, "reference_sites_in_r²SCAN": [{"neighbours": "4 Ge at 2.45 Å", "Bader_charge_e": 0.0}]}], "structure_in_r²SCAN": {"shape": "One Al lies on a 4-fold site of Ge, with 4 Ge at 2.44 to 2.45 Å.", "largest_force_eV_per_Å": 0.03, "triplet_above_the_closed_shell_at_this_structure_and_k_point_eV": 0.68, "primitive_cell_Å": ["0.0000 2.8289 -2.8289", "-2.8285 -2.8288 0.0000", "0.0000 2.8289 2.8289"], "supercell_matrix": [[3, 6, 3], [3, 0, 3], [3, 0, -3]], "nearest_image_Å": 17}, "run_times": ["r²SCAN relaxation in VASP, with core levels and a triplet's single point (216 atoms): 1,289 s on 16 vCPUs (AMD EPYC).", "r²SCAN relaxation of the perfect cell in VASP, with core levels (216 atoms): 403 s on 16 vCPUs (AMD EPYC).", "r²SCAN single point in VASP, and its Bader charges in critic2, 2 runs (216 atoms): 846 to 897 s each on 16 vCPUs (AMD EPYC).", "r²SCAN single points without a core hole and with each, in VASP, from a semilocal warm-up, 2 runs (216 atoms): 988 to 1,184 s each on 16 vCPUs (AMD EPYC).", "HSE06 single point without a core hole, in VASP, from a semilocal warm-up, 3 runs (216 atoms): 1,335 to 2,723 s each on 16 vCPUs (AMD EPYC, Intel Xeon).", "HSE06 single point with a core hole, in VASP, from a semilocal warm-up, 2 runs (216 atoms): 1,995 to 2,143 s each on 16 vCPUs (AMD EPYC).", "PBEsol single points without a core hole and with each, in VASP, from a semilocal warm-up, 2 runs (216 atoms): 379 to 580 s each on 16 vCPUs (AMD EPYC).", "PBEsol single point without a core hole, in VASP, from a semilocal warm-up (216 atoms): 180 s on 16 vCPUs (AMD EPYC)."]}